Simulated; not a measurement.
{"formula": "Rb2PtI6", "space_group": "Fm-3m", "property": "electronic permittivity and Born charges", "method": {"name": "HSE06 perturbation theory, with the ions held, on the structure from r²SCAN+rVV10", "program": "dft", "known_error": "In our tests of HSE06 on 19 crystals without moments, the electronic permittivity was typically 2% from the measured one, and at worst 35% too low."}, "notes": ["The indices and the reflectance, at normal incidence, hold well below the gap and above the vibrations, and the polarisability is by Clausius and Mossotti's relation.", "Tensors have x along a and y in the plane of a and b, and a Born tensor is that of the atom at its site's listed position, with a row for each direction of the field.", "The structure's stability wasn't tested in HSE06.", "The values leave out spin–orbit coupling."], "caution": "Some of these results are doubtful; see the notes after them.", "values": {"electronic_permittivity": 4.88, "refractive_index": 2.21, "principal_refractive_indices": [2.21, 2.21, 2.21], "birefringence": 0.0, "reflectance_below_the_gap": 0.142, "electronic_polarisability_Å3_per_formula_unit": 47.0, "electronic_permittivity_tensor": [[4.88, 0, 0], [0, 4.88, 0], [0, 0, 4.88]], "born_charges_e": [{"site": "Rb", "mean": 1.3}, {"site": "Pt", "mean": 0.52}, {"site": "I", "mean": -0.52, "tensor": [[-1.62, 0, 0], [0, 0.03, 0], [0, 0, 0.03]]}]}, "structure": {"cell": {"a": 11.178}, "sites": [["Rb", "8c", 0.25, 0.25, 0.25], ["Pt", "4a", 0, 0, 0], ["I", "24e", 0.2403, 0, 0]], "relaxed_in": "r²SCAN+rVV10", "starting_structure": "a measured one from the Crystallography Open Database"}, "ground_state": {"method": "r²SCAN+rVV10", "program": "dft", "energy_above_hull_meV_per_atom": 0, "magnetic_order": "none"}, "notes_on_the_results": {"notes": ["Where the gap without exact exchange is narrow or closed, as it is here, HSE06's electronic permittivity can be far off.", "The remaining notes are on the crystal's structure and ground state.", "An estimate puts this formula's other structure higher. It rests on a stored DFT result in the DFT code's r²SCAN, shifted by a fit to the scale of the DFT code's r²SCAN+rVV10. Only the shift depends on a structure that a learned potential relaxed.", "In r²SCAN+rVV10, a gap as narrow as this crystal's is often half the real one, or less."]}, "run_times": {"this_property": ["HSE06 single point (9 atoms, 3×3×3 k-mesh): 11 s on 16 vCPUs (AMD EPYC).", "HSE06 DFPT permittivity and Born charges with their ground state (9 atoms, 3×3×3 k-mesh, 6×6×6 k-mesh for the field's response in a reduced basis, 2×2×2 k-mesh for the exact exchange in that response): 7.5 min on 32 vCPUs (AMD EPYC).", "Together these used 4.0 vCPU-hours."]}}